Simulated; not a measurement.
{"formula": "Sc3NiPd2Al3", "space_group": "P-62m", "property": "Bader charges", "method": {"name": "r²SCAN, with Bader's analysis of the density", "program": "our DFT code", "known_error": "In our tests on over 100 crystals, our DFT code's and VASP's mean charges of an element differed by 0.01 e in the median, and by about 0.3 e at most, in perchlorates, where our DFT code's match a calculation with all the electrons."}, "notes": ["A Bader charge is not an oxidation state: in a salt it's usually smaller, and in an alloy it also counts how the atoms share the space.", "Our own script averages the atoms' charges, and gives any maximum of the density on a bond between two like atoms of a non-metal or metalloid to those atoms.", "Electrons between the atoms, as in an electride, count as an atom's unless the density has a maximum there."], "values": {"mean_charges_e": {"Sc": 1.58, "Ni": -3.04, "Pd": -2.27, "Al": 0.95}, "mean_basin_volumes_Å3": {"Sc": 11.1, "Ni": 26.2, "Pd": 27.9, "Al": 12.3}}, "structure": {"cell": {"a": 6.997, "c": 3.588}, "sites": [["Sc", "3f", 0.4048, 0, 0], ["Ni", "1a", 0, 0, 0], ["Pd", "2d", "1/3", "2/3", 0.5], ["Al", "3g", 0.76, 0, 0.5]], "relaxed_in": "r²SCAN", "starting_structure": "a calculated one from the Open Quantum Materials Database"}, "ground_state": {"method": "r²SCAN", "program": "our DFT code", "energy_above_hull_meV_per_atom": 0, "magnetic_order": "none"}, "run_times": {"this_property": ["Our DFT code, r²SCAN single point with Bader charges (9 atoms, 686 k-points): 34 s on 4 vCPUs (AMD EPYC)."]}}